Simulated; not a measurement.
{"formula": "IrSn", "space_group": "P6_3/mmc", "property": "lattice thermal conductivity", "of": {"temperature_K": 300}, "method": {"name": "the phonons' Boltzmann equation with three-phonon, four-phonon and isotope scattering but none by electrons, and wave-like tunnelling between branches, on forces from r²SCAN", "program": "The DFT code, phono3py 4.13 and FourPhonon 1.3, with our own scripts for the force constants", "known_error": "In our test on six metals, against the lattice's part in published calculations that have the electrons' scattering, three came within 15% and three were about 2 to 4 times too high, and four carbides and nitrides that we checked for their high values were 4 to 9 times too high."}, "notes": ["The conductivity is a mean over directions, for the perfect lattice as it is at 0 K, whether or not that survives to this temperature.", "The force constants were fitted to the forces in 84 randomly displaced supercells, without the long-range forces of Born charges, which need a gap.", "In r²SCAN the crystal has no gap, or one of under 0.1 eV. Heat that electrons carry, which is most of a good metal's, is left out, and so is their scattering of phonons. In our test, InAs, InSb and black phosphorus, whose calculated gaps are under 0.1 eV, came within 13% of their measured conductivities. Cu, TiC and θ-TaN came within 15% of the lattice's part in published calculations that have that scattering, but W was 4 times as high. Al was about 2 to 3.5 times as high as published even without it.", "The strongest bonds set the cubic forces' share, which says little of a loosely held atom.", "The carriers' medians are weighted by the heat that each mode carries, and that of the free path needn't be the product of the other two. These medians follow whichever modes still carry the heat, so more scattering can raise them.", "Branches are counted from the lowest at each wavevector.", "The phonons' mesh has 3,757 wavevectors, and a listed mode's share of the heat is that of all its equivalent wavevectors together. The modes nearest Γ also stand for the longer waves that the mesh misses, so their shares, and those of the lowest frequencies, depend on the mesh.", "Tunnelling between branches is in the conductivity, and is left out of the shares of the heat and of the medians. Tunnelling isn't calculated again for any figure in grains, with one isotope or without four-phonon scattering.", "The grains' walls are taken to scatter every phonon.", "The heat capacity and the diffusivity too are the vibrations' alone.", "The supercells' electrons are smeared by 0.2 eV, which weakens any anomaly that comes from the Fermi surface.", "Wavevectors q are in the reciprocal axes of the conventional cell.", "The values leave out spin–orbit coupling."], "values": {"conductivity_W_per_m_K": 6.9, "conductivity_by_axis_W_per_m_K": {"a": 5.2, "b": 5.2, "c": 10}, "isotopically_pure_conductivity_W_per_m_K": 7.0, "conductivity_in_100_nm_grains_W_per_m_K": 5.0, "lattice_thermal_diffusivity_mm2_per_s": 3.4, "isochoric_heat_capacity_MJ_per_m3_K": 2.06, "heat_carriers": {"median_free_path_nm": 17, "median_speed_km_per_s": 2.1, "median_lifetime_ps": 7.9, "percent_of_heat_capacity_that_carries_half_the_heat": 4.2}, "frequency_below_which_heat_is_carried_cm-1": {"50%": 57, "90%": 109}, "percent_of_heat_by_frequency_cm-1": {"0 to 20": 5, "20 to 40": 21, "40 to 60": 27, "60 to 80": 22, "80 to 100": 11, "100 to 120": 7, "120 to 140": 2, "over 140": 4}, "percent_of_heat_by_branch": {"1": 22, "2": 24, "3": 35, "4": 6, "5": 6, "6": 4, "7 to 12": 4}, "modes_that_carry_the_most_heat": [{"branch": 3, "at": "q = (0, 0, 1/13)", "equivalent_wavevectors": 2, "frequency_cm-1": 21, "speed_km_per_s": 4.6, "lifetime_ps": 330, "percent_of_heat": 4.7}, {"branch": 3, "at": "q = (1/17, 0, 0)", "equivalent_wavevectors": 6, "frequency_cm-1": 23, "speed_km_per_s": 4.0, "lifetime_ps": 120, "percent_of_heat": 4.3}, {"branch": 1, "at": "q = (1/17, 0, 1/13)", "equivalent_wavevectors": 12, "frequency_cm-1": 15, "speed_km_per_s": 2.1, "lifetime_ps": 140, "percent_of_heat": 2.3}, {"branch": 3, "at": "q = (1/17, 0, 2/13)", "equivalent_wavevectors": 12, "frequency_cm-1": 51, "speed_km_per_s": 4.6, "lifetime_ps": 29, "percent_of_heat": 1.8}, {"branch": 3, "at": "q = (1/17, 1/17, 1/13)", "equivalent_wavevectors": 12, "frequency_cm-1": 47, "speed_km_per_s": 4.2, "lifetime_ps": 23, "percent_of_heat": 1.3}, {"branch": 3, "at": "q = (1/17, 0, 1/13)", "equivalent_wavevectors": 12, "frequency_cm-1": 34, "speed_km_per_s": 4.6, "lifetime_ps": 15, "percent_of_heat": 1.2}, {"branch": 3, "at": "q = (1/17, 1/17, 0)", "equivalent_wavevectors": 6, "frequency_cm-1": 39, "speed_km_per_s": 3.7, "lifetime_ps": 45, "percent_of_heat": 1.1}, {"branch": 3, "at": "q = (0, 0, 2/13)", "equivalent_wavevectors": 2, "frequency_cm-1": 42, "speed_km_per_s": 4.5, "lifetime_ps": 94, "percent_of_heat": 1.0}], "heat_capacity_weighted_anharmonic_linewidth_percent_of_frequency": 1.5, "cubic_forces_at_classical_thermal_displacements_percent_of_harmonic": 21, "four_phonon_percent_of_heat_carrying_phonons_scattering": 6, "tunnelling_percent_of_conductivity": 1}, "structure": {"cell": {"a": 3.989, "c": 5.634}, "sites": [["Ir", "2a", 0, 0, 0], ["Sn", "2c", "1/3", "2/3", 0.25]], "relaxed_in": "r²SCAN", "starting_structure": "a measured one from the Crystallography Open Database"}, "ground_state": {"method": "r²SCAN", "program": "dft", "energy_above_hull_meV_per_atom": 0, "magnetic_order": "none"}, "notes_on_the_results": {"notes": ["The conductivity would be 7% higher without four-phonon scattering, and 1% lower in the relaxation-time approximation.", "Our own correction for the longest sound waves, which phono3py's mesh samples poorly, gives 7% of the conductivity.", "A separate calculation of its harmonic spectrum, by frozen waves, found no imaginary mode at its own wavevectors."]}, "run_times": {"this_property": ["Drawing of randomly displaced supercells: 1 s on 4 vCPUs (AMD EPYC).", "r²SCAN single point, 82 runs: from 11 s (16 atoms, 4×4×4 k-mesh) to 2.2 min (32 atoms, 80 k-points) on 16 vCPUs, summing to 47 min.", "r²SCAN single point, 6 runs (16 atoms): from 21 s (48 k-points) to 34 s (60 k-points) on 4 vCPUs (AMD EPYC), summing to 2.6 min.", "phono3py and FourPhonon, phonon Boltzmann transport with three-phonon scattering and randomly sampled four-phonon processes, after a fit of force constants to given forces (4 atoms, 3,757 three-phonon q-points): 2.9 min on 16 vCPUs (Intel Xeon).", "Together these used 13 vCPU-hours."]}}